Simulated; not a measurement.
{"formula": "La2Ta2O7F2", "space_group": "C2/m", "property": "electric field gradients and quadrupole couplings", "method": {"name": "r²SCAN", "program": "dft", "known_error": "In our tests on 74 crystals, 83 quadrupole couplings of various elements lay typically 10% from the measured ones, and within 25% four times in five, though small ones can be far off."}, "notes": ["The gradients are for atoms at rest. Vzz is the tensor's principal value of largest size. A coupling is the size of eQVzz/h, for the isotope's tabulated quadrupole moment Q (Stone, IAEA, INDC(NDS)-0833, 2021). A site's number counts its element's sites in the structure's order.", "Spin–orbit coupling is left out, which can move the gradients at and beside Ta. In our tests it moved some heavy elements' by next to nothing, and Bi's in Bi₂Se₃ by over half.", "The remaining notes are on the crystal's structure and ground state.", "In a wide-gap oxide of Ti, V, Nb, Ta, Mo or W, the gap in r²SCAN is typically 0 to 15% below the measured edge of absorption, by our tests."], "caution": "Some of these results are doubtful; see the notes after them.", "structure": {"cell": {"a": 15.532, "b": 3.915, "c": 6.719, "beta": 114.54}, "sites": [["La", "4i", 0.2991, 0, 0.3013], ["Ta", "4i", 0.0377, 0, 0.3073], ["O", "2a", 0, 0, 0], ["O", "4i", 0.0823, 0, 0.6634], ["O", "4i", 0.1757, 0, 0.4279], ["O", "4i", 0.4531, 0, 0.6588], ["F", "4i", 0.2884, 0, 0.9193]], "relaxed_in": "r²SCAN", "starting_structure": "a guess, made by putting other elements into another crystal's structure, and relaxing or resizing it with learned potentials"}, "values": {"sites": {"La": {"Vzz_1e21_V_per_m2": 6.71, "asymmetry": 0.26, "Vzz_axis": "at 54° to its shortest bond (to O)", "isotope": "139La", "quadrupole_coupling_size_MHz": 33.4, "highest_NQR_line_MHz": 7.11}, "Ta": {"Vzz_1e21_V_per_m2": 15.1, "asymmetry": 0.32, "isotope": "181Ta", "quadrupole_coupling_size_MHz": 1155, "highest_NQR_line_MHz": 245}, "O1": {"Vzz_1e21_V_per_m2": 1.46, "asymmetry": 0.97, "isotope": "17O", "quadrupole_coupling_size_MHz": 0.906, "highest_NQR_line_MHz": 0.241}, "O2": {"Vzz_1e21_V_per_m2": 1.13, "asymmetry": 0.51, "isotope": "17O", "quadrupole_coupling_size_MHz": 0.697, "highest_NQR_line_MHz": 0.2}, "O3": {"Vzz_1e21_V_per_m2": 1.42, "asymmetry": 0.12, "isotope": "17O", "quadrupole_coupling_size_MHz": 0.881, "highest_NQR_line_MHz": 0.264}, "O4": {"Vzz_1e21_V_per_m2": -2.61, "asymmetry": 0.6, "isotope": "17O", "quadrupole_coupling_size_MHz": 1.62, "highest_NQR_line_MHz": 0.457}, "F": {"Vzz_1e21_V_per_m2": -2.07, "asymmetry": 0.49}}}, "ground_state": {"method": "r²SCAN", "program": "dft", "energy_above_hull_meV_per_atom": 0, "magnetic_order": "none"}, "notes_on_the_results": {"notes": ["Where the asymmetry is near 1, Vzz's sign and axis say little."]}, "run_times": {"this_property": ["r²SCAN single point with electric field gradients (13 atoms, 240 k-points): 24 s on 4 vCPUs (AMD EPYC)."]}}